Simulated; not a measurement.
{"formula": "Nb3VGa2C2", "space_group": "P3m1", "property": "electric field gradients and quadrupole couplings", "method": {"name": "r²SCAN", "program": "dft", "known_error": "In our tests on 74 crystals, none a known magnet or with a U, 83 quadrupole couplings lay typically 10% from the measured ones, but small ones can be far off, and in four salts with nearly degenerate d orbitals Fe's Mössbauer splittings were mostly 1.6 to 3 times too large."}, "notes": ["The gradients are for atoms at rest. Vzz is the tensor's principal value of largest size. A coupling is the size of eQVzz/h, for the isotope's tabulated quadrupole moment Q (Stone, IAEA, INDC(NDS)-0833, 2021). A site's number counts its element's sites in the structure's order.", "The gradients are those of the magnetic state, whose order, uneven filling of the orbitals or slight distortion can give a site a gradient or an asymmetry that the structure's symmetry forbids. Where it makes a site's atoms differ, the largest is given. An NQR line leaves out the hyperfine field of that order, which would split it."], "caution": "The crystal's structure or ground state is in some doubt; see the notes after the results.", "structure": {"cell": {"a": 3.091, "c": 13.358}, "sites": [["Nb", "1a", 0, 0, 0], ["Nb", "1a", 0, 0, 0.3281], ["Nb", "1b", "1/3", "2/3", 0.5141], ["V", "1b", "1/3", "2/3", 0.8303], ["Ga", "1a", 0, 0, 0.6781], ["Ga", "1b", "1/3", "2/3", 0.1642], ["C", "1c", "2/3", "1/3", 0.4211], ["C", "1c", "2/3", "1/3", 0.9052]], "relaxed_in": "r²SCAN", "starting_structure": "a calculated one from the Open Quantum Materials Database"}, "values": {"sites": {"Nb1": {"Vzz_1e21_V_per_m2": 3.94, "asymmetry": 0.0, "isotope": "93Nb", "quadrupole_coupling_size_MHz": 30.5, "highest_NQR_line_MHz": 5.08}, "Nb2": {"Vzz_1e21_V_per_m2": 3.84, "asymmetry": 0.0, "isotope": "93Nb", "quadrupole_coupling_size_MHz": 29.7, "highest_NQR_line_MHz": 4.96}, "Nb3": {"Vzz_1e21_V_per_m2": 4.05, "asymmetry": 0.01, "isotope": "93Nb", "quadrupole_coupling_size_MHz": 31.3, "highest_NQR_line_MHz": 5.22}, "V": {"Vzz_1e21_V_per_m2": 0.28, "asymmetry": 0.19, "isotope": "51V", "quadrupole_coupling_size_MHz": 0.358, "highest_NQR_line_MHz": 0.076}, "Ga1": {"Vzz_1e21_V_per_m2": -13.4, "asymmetry": 0.0, "Vzz_axis": "along c", "isotope": "69Ga", "quadrupole_coupling_size_MHz": 55.2, "highest_NQR_line_MHz": 27.6}, "Ga2": {"Vzz_1e21_V_per_m2": -13.6, "asymmetry": 0.0, "Vzz_axis": "along c", "isotope": "69Ga", "quadrupole_coupling_size_MHz": 56.1, "highest_NQR_line_MHz": 28.0}, "C1": {"Vzz_1e21_V_per_m2": 0.18, "asymmetry": 0.0}, "C2": {"Vzz_1e21_V_per_m2": 0.12, "asymmetry": 0.06}}}, "ground_state": {"method": "r²SCAN", "program": "dft", "energy_above_hull_meV_per_atom": 23, "magnetic_order": "antiferromagnetic", "kind_of_order_is_decided_in_this_method": false}, "notes_on_the_results": {"notes": ["By Löwdin's projections, Ga1's p orbital along the axis of Vzz holds 0.99 electrons, and the two across it 0.65 each on average; Ga2's p orbital along the axis of Vzz holds 0.97 electrons, and the two across it 0.64 each on average. These counts move charge from anions to cations, so they compare only between sites with like neighbours, and to about 0.03 electron. In our tests such counts followed large changes of a gradient, but not always those of about 10%.", "At Nb1, Nb2, Nb3, V, C1 and C2, a coarser mesh of k-points may change the gradient by up to a quarter, or by 0.04 × 10²¹ V/m² where it is small.", "The remaining notes are on the crystal's structure and ground state.", "The magnetic order is undecided, since the lowest states are too close to rank with confidence. Only some starts reach its moments, and DFT often gives such a metal moments that the real one lacks, so this one's may not be real."]}, "run_times": {"this_property": ["r²SCAN single point with electric field gradients, 2 runs (16 atoms, spin-polarised): 86 s (480 k-points) and 4.0 min (1,152 k-points) on 16 vCPUs (AMD EPYC).", "r²SCAN single point (16 atoms, 512 k-points, spin-polarised): 2.0 min on 16 vCPUs (AMD EPYC).", "Together these used 2.0 vCPU-hours."]}}